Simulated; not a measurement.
{"formula": "Sr2ZnBiSb", "space_group": "Cmc2_1", "property": "lattice thermal conductivity", "of": {"temperature_K": 600}, "method": {"name": "the phonons' Boltzmann equation with three-phonon, four-phonon and isotope scattering, and wave-like tunnelling between branches, on forces from r²SCAN+rVV10", "program": "The DFT code, phono3py 4.13 and FourPhonon 1.3, with our own scripts for the force constants", "known_error": "In our test of r²SCAN near 300 K on 7 crystals with such strongly damped phonons, it was typically a factor of 1.4 from the measured value, and mostly too low."}, "notes": ["The crystal is taken as perfectly ordered, and any mixing of its elements on one kind of site, as in a solid solution, would usually lower the conductivity, and greatly if their masses differ widely.", "The conductivity is a mean over directions, for the perfect lattice as it is at 0 K, whether or not that survives to this temperature.", "The force constants were fitted to the forces in 142 randomly displaced supercells, with Born charges found by perturbation theory with r²SCAN.", "The strongest bonds set the cubic forces' share, which says little of a loosely held atom.", "The carriers' medians are weighted by the heat that each mode carries, and that of the free path needn't be the product of the other two. These medians follow whichever modes still carry the heat, so more scattering can raise them.", "Branches are counted from the lowest at each wavevector.", "The phonons' mesh has 810 wavevectors, and a listed mode's share of the heat is that of all its equivalent wavevectors together. The modes nearest Γ also stand for the longer waves that the mesh misses, so their shares, and those of the lowest frequencies, depend on the mesh. The four-phonon rates are sampled at random, so the lifetime and share of a mode that is scattered mostly that way can be far off.", "Tunnelling between branches is in the conductivity, and is left out of the shares of the heat and of the medians.", "An element's sites are numbered in the order in which the structure lists them.", "Wavevectors q are in the reciprocal axes of the conventional cell. After ≡ comes the shortest equivalent one.", "The vibrations are calculated without spin–orbit coupling, which can shift them with such heavy atoms.", "The remaining notes are on the crystal's structure and ground state.", "The ground state's two gaps alone don't show whether spin–orbit coupling has inverted the bands.", "Without spin–orbit coupling, the gap in r²SCAN+rVV10 of a compound of Pb, Bi or Po can be far wider than the real one, as it is in PbTe and Bi₂Te₃.", "With spin–orbit coupling a gap in r²SCAN+rVV10 is usually too narrow, unless the bands are inverted, so it needn't be nearer the real one than the gap without."], "caution": "Some of these results are doubtful; see the notes after them.", "structure": {"cell": {"a": 4.716, "b": 17.783, "c": 7.715}, "sites": [["Sr", "4a", 0, 0.0222, 0], ["Sr", "4a", 0, 0.2033, 0.3019], ["Zn", "4a", 0, 0.4126, 0.151], ["Bi", "4a", 0, 0.1661, 0.7372], ["Sb", "4a", 0, 0.4344, 0.7861]], "relaxed_in": "r²SCAN+rVV10", "starting_structure": "a calculated one from the Open Quantum Materials Database"}, "values": {"conductivity_W_per_m_K": 0.63, "conductivity_by_axis_W_per_m_K": {"a": 0.82, "b": 0.49, "c": 0.56}, "isotopically_pure_conductivity_W_per_m_K": 0.63, "conductivity_in_100_nm_grains_W_per_m_K": 0.55, "conductivity_by_axis_within_one_100_nm_grain_W_per_m_K": {"a": 0.71, "b": 0.44, "c": 0.49}, "frequency_below_which_heat_is_carried_in_100_nm_grains_cm-1": {"50%": 31, "90%": 103}, "percent_of_heat_by_the_lowest_three_branches_in_100_nm_grains": 68, "lattice_thermal_diffusivity_mm2_per_s": 0.49, "isochoric_heat_capacity_MJ_per_m3_K": 1.27, "heat_carriers": {"median_free_path_nm": 8.2, "median_speed_km_per_s": 1.5, "median_lifetime_ps": 5.0, "percent_of_heat_capacity_that_carries_half_the_heat": 0.85}, "frequency_below_which_heat_is_carried_cm-1": {"50%": 29, "90%": 94}, "percent_of_heat_by_frequency_cm-1": {"0 to 20": 29, "20 to 40": 39, "40 to 60": 13, "60 to 80": 6, "80 to 100": 4, "100 to 120": 4, "over 120": 5}, "percent_of_heat_by_branch": {"1": 22, "2": 23, "3": 28, "4": 4, "5": 2, "6": 3, "7 to 30": 18}, "modes_that_carry_the_most_heat": [{"branch": 3, "at": "q = (1/15, 0, 0)", "equivalent_wavevectors": 2, "frequency_cm-1": 17, "speed_km_per_s": 3.6, "lifetime_ps": 30, "percent_of_heat": 4.3}, {"branch": 3, "at": "q = (1/15, 0, 1/9)", "equivalent_wavevectors": 4, "frequency_cm-1": 23, "speed_km_per_s": 3.3, "lifetime_ps": 15, "percent_of_heat": 3.3}, {"branch": 3, "at": "q = (0, 0, 1/9)", "equivalent_wavevectors": 2, "frequency_cm-1": 12, "speed_km_per_s": 2.4, "lifetime_ps": 49, "percent_of_heat": 3.2}, {"branch": 2, "at": "q = (0, 0, 1/9)", "equivalent_wavevectors": 2, "frequency_cm-1": 11, "speed_km_per_s": 2.2, "lifetime_ps": 46, "percent_of_heat": 2.4}, {"branch": 1, "at": "q = (1/15, 0, 0)", "equivalent_wavevectors": 2, "frequency_cm-1": 10, "speed_km_per_s": 2.2, "lifetime_ps": 46, "percent_of_heat": 2.4}, {"branch": 3, "at": "q = (1/15, 1/3, 1/9)", "equivalent_wavevectors": 8, "frequency_cm-1": 31, "speed_km_per_s": 3.2, "lifetime_ps": 5.3, "percent_of_heat": 2.3}, {"branch": 3, "at": "q = (0, 1/3, 1/9)", "equivalent_wavevectors": 4, "frequency_cm-1": 24, "speed_km_per_s": 2.8, "lifetime_ps": 9.6, "percent_of_heat": 1.8}, {"branch": 2, "at": "q = (1/15, 1/3, 1/9)", "equivalent_wavevectors": 8, "frequency_cm-1": 17, "speed_km_per_s": 1.8, "lifetime_ps": 13, "percent_of_heat": 1.6}], "heat_capacity_weighted_anharmonic_linewidth_percent_of_frequency": 6.7, "cubic_forces_at_classical_thermal_displacements_percent_of_harmonic": 28, "four_phonon_percent_of_heat_carrying_phonons_scattering": 17, "tunnelling_percent_of_conductivity": 28}, "ground_state": {"method": "r²SCAN+rVV10", "program": "dft", "energy_above_hull_meV_per_atom": 21, "magnetic_order": "none"}, "notes_on_the_results": {"notes": ["The conductivity would be 17% higher without four-phonon scattering, and 1% lower in the relaxation-time approximation.", "Our own correction for the longest sound waves, which phono3py's mesh samples poorly, gives 9% of the conductivity.", "The grains' walls are taken to scatter every phonon. The conductivity in grains includes 0.17 W/(m K) of tunnelling, which was calculated again with the walls' scattering added to the modes' widths. The values by axis within one grain include tunnelling.", "Tunnelling isn't calculated again for the mean values without four-phonon scattering and with one isotope of each element, but is held at 0.17 W/(m K).", "By the fitted force constants, the lowest optical mode at Γ is 49 cm⁻¹, moving the atoms mostly along c, with 73% of its kinetic energy on Bi and 22% on Sr (19% on Sr2); and the lowest mode of the waves that double the cell, at q = (1, 0, 1/2) ≡ (0, 1, 1/2), is 19 cm⁻¹, moving the atoms mostly along c, with 52% of its kinetic energy on Bi and 38% on Sr (30% on Sr2). Under 40 cm⁻¹ the fit can be off by tens of cm⁻¹, and can hide a weak instability. A mode can be low because its atoms are heavy, so these shares needn't show which atom is held most loosely.", "At 600 K its phonons are strongly damped. Heat then also shifts their frequencies, which is left out, and can change the value by a third or more.", "A separate calculation of its harmonic spectrum, by frozen waves, found no imaginary mode at its own wavevectors."]}, "run_times": {"this_property": ["Drawing of randomly displaced supercells: 1 s on 4 vCPUs (AMD EPYC).", "r²SCAN+rVV10 single point, 146 runs: from 8 s (40 atoms, 6 k-points) to 30 s (50 atoms, 2×2×2 k-mesh) on 16 vCPUs (AMD EPYC), summing to 38 min.", "r²SCAN DFPT permittivity and Born charges with their ground state (10 atoms, 144 k-points, further k-points of its own for the field's response): 1.7 min on 16 vCPUs (AMD EPYC).", "phono3py and FourPhonon, phonon Boltzmann transport with three-phonon scattering and randomly sampled four-phonon processes, after a fit of force constants to given forces (10 atoms, 810 three-phonon q-points): 3.1 min on 16 vCPUs (AMD EPYC).", "Together these used 11 vCPU-hours."]}}